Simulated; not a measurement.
{"formula": "Sc6IrGe2", "space_group": "P-62m", "property": "a calculation that gave no result", "of": {"calculation": "magnetocrystalline anisotropy", "settings": {"functional": "r2SCAN", "self-consistent": false}}, "method": {"name": "magnetocrystalline anisotropy, for the crystal as relaxed in r²SCAN", "program": "dft"}, "caution": "The crystal's structure or ground state is in some doubt; see the notes after the results.", "structure": {"cell": {"a": 7.301, "c": 4.003}, "sites": [["Sc", "3f", 0.4052, 0, 0], ["Sc", "3g", 0.749, 0, 0.5], ["Ir", "1a", 0, 0, 0], ["Ge", "2d", "1/3", "2/3", 0.5]], "relaxed_in": "r²SCAN", "starting_structure": "a calculated one from the Open Quantum Materials Database"}, "ground_state": {"method": "r²SCAN", "program": "dft", "energy_above_hull_meV_per_atom": 53, "magnetic_order": "ferromagnetic"}, "notes_on_the_results": {"notes": ["The anisotropy is not settled, since the spins' response to spin–orbit coupling could not be solved.", "The remaining notes are on the crystal's structure and ground state.", "DFT often gives a metal weak moments that the real one lacks, so this one's may not be real."]}, "run_times": {"this_calculation": ["r²SCAN single point with force-theorem magnetic anisotropy, stopped by an error (9 atoms, 225 k-points, spin-polarised): 32 s on 16 vCPUs (AMD EPYC)."]}}